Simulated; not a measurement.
{"formula": "LaAsO4", "space_group": "I4_1/a", "property": "spin–orbit splittings at the band edges", "method": {"name": "r²SCAN with spin–orbit coupling", "program": "dft", "known_error": "In our tests on 11 semiconductors with no atom heavier than tellurium, r²SCAN's split-off energies were typically 5% under the measured ones (in Carrier and Wei, arXiv:cond-mat/0403409), while its gaps are usually too narrow, and its spin splittings have had only one test against measurement (Sakano et al., arXiv:1205.3005)."}, "notes": ["The bands, and so the gap, were made self-consistent with spin–orbit coupling, with no atom moved.", "The crystal has an inversion, which with time reversal keeps every level twofold, so no band's spins are split.", "The remaining notes are on the crystal's structure and ground state.", "A real form can lie above another if it is made at high pressure or temperature. DFT can also misrank two forms, as r²SCAN puts rutile above anatase, and hcp Co above bcc.", "The gap in r²SCAN is typically 20 to 30% too narrow, by our tests."], "caution": "The crystal's structure or ground state is in some doubt; see the notes after the results.", "values": {"r²SCAN_gap_without_the_coupling_eV": 4.94, "r²SCAN_gap_with_the_coupling_eV": 4.94, "valence_top_at": "Γ", "conduction_bottom_at": "Γ", "valence_spin_splitting_meV": 0, "valence_spin_splitting_coefficient_α_eV_Å": 0, "conduction_spin_splitting_meV": 0, "conduction_spin_splitting_coefficient_α_eV_Å": 0}, "structure": {"origin_choice": 2, "cell": {"a": 5.189, "c": 11.883}, "sites": [["La", "4a", 0, 0.25, 0.125], ["As", "4b", 0, 0.25, 0.625], ["O", "16f", 0.1289, 0.0059, 0.7014]], "relaxed_in": "r²SCAN", "starting_structure": "a calculated one from the Materials Project"}, "ground_state": {"method": "r²SCAN", "program": "dft", "energy_above_hull_meV_per_atom": 8, "magnetic_order": "none"}, "notes_on_the_results": {"notes": ["Without the coupling, neither edge is a threefold level that lies clear of the other bands, so no split-off energy is given.", "The remaining notes are on the crystal's structure and ground state.", "The crystal lies 8 meV per atom above another structure of this formula, one from the Materials Project in space group P2_1/c."]}, "run_times": {"this_property": ["r²SCAN+SOC single point with band energies (12 atoms, 75 k-points, with a search for the band edges): 58 s on 16 vCPUs (AMD EPYC)."]}}